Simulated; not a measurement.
{"formula": "Er2CdS4", "space_group": "Fd-3m", "property": "relaxed structure and ground state", "method": {"name": "AM05", "program": "VASP 6.6.1", "in_general": "The crystal is relaxed with density functional theory in VASP, a plane-wave PAW code, using AM05, a GGA functional, with spin. DFT starts from a learned potential's guess (PET-MAD or PET-OMat) where that lies near the starting structure, and from the starting structure too where the guess goes far. A few collinear magnetic orders are tried wherever a moment survives, and the relaxation keeps the starting symmetry unless such an order lowers it. All this is at 0 K, for perfectly ordered crystals, without zero-point energy, spin–orbit coupling, a Hubbard U or long-range dispersion forces. VASP gives the energies, forces and stresses, and our own optimiser moves the atoms and the cell, with the stress corrected for the finite cutoff.", "caveats": ["Holding 4f in the core can leave false steps in formation energy against La and Lu, which keep it in the valence. We haven't measured them in AM05. A frozen 4f shell overstates the lanthanides' contraction. In our r²SCAN tests against measured cells, insulators' volumes were typically 2% too large with Pr or Nd and 1 to 2% too small with Dy to Tm, against 0.5% too large with Y, La or Lu.", "Our PAW files hold the 4f electrons of Er in the core, as those of a trivalent ion, so its 4f moments and levels are left out unless a method treats that shell by name."]}, "notes": ["Er is calculated as trivalent, with its 4f electrons held in the core, so their moment and levels are left out.", "Holding 4f in the core can leave false steps in formation energy against La and Lu, which keep it in the valence. We haven't measured them in AM05. A frozen 4f shell overstates the lanthanides' contraction. In our r²SCAN tests against measured cells, insulators' volumes were typically 2% too large with Pr or Nd and 1 to 2% too small with Dy to Tm, against 0.5% too large with Y, La or Lu."], "structure": {"origin_choice": 2, "cell": {"a": 11.079}, "sites": [["Er", "16c", 0, 0, 0], ["Cd", "8b", 0.375, 0.375, 0.375], ["S", "32e", 0.2426, 0.2426, 0.2426]], "relaxed_in": "AM05", "starting_structure": "a measured one from the Crystallography Open Database", "before_relaxation": {"space_group": "Fd-3m", "origin_choice": 2, "cell": {"a": 11.1}, "sites": [["Er", "16c", 0, 0, 0], ["Cd", "8b", 0.375, 0.375, 0.375], ["S", "32e", 0.2409, 0.2409, 0.2409]]}}, "values": {"volume_Å3_per_atom": 24.28, "density_g_per_cm3": 5.62, "band_gap_eV": 1.01, "least_direct_gap_eV": 1.01, "magnetic_order_without_4f_moments": "none"}, "measured": ["Measured at an unlisted temperature: a = 11.100 Å (Tomas et al., Materials Research Bulletin 13, 857, 1978; COD 1525393). The relaxed volume is 0.6% smaller. In the measured cell, the relaxed fractional coordinates put every atom within 0.04 Å of its measured place."], "notes_on_the_results": {"notes": ["Relaxed Er₂CdS₄: space group Fd-3m, 14 atoms in the primitive cell, 24.28 Å³ per atom, 5.62 g/cm³", "Neighbours: Er has 6 S at 2.69 Å [ErS₆ octahedron, angles 86 to 94°]. Cd has 4 S at 2.54 Å [CdS₄ tetrahedron]. S has 1 Cd at 2.54 Å and 3 Er at 2.69 Å. The shortest Er–Er distance is 3.92 Å.", "Elemental S couldn't be calculated in AM05, so there is no formation energy.", "Magnetism: no moments survive from a start with parallel spins. Er's 4f moment is left out, since its 4f electrons are held in the core.", "Band gap (AM05): 1.01 eV, direct, at Γ."]}, "run_times": {"this_calculation": ["VASP, AM05 single point, 2 runs (14 atoms): 32 s (16 k-points, spin-polarised, light settings) and 56 s (4×4×4 k-mesh) on 16 vCPUs.", "The learned potential PET-OMat, finite-difference Hessian to precondition DFT's relaxation (14 atoms): 22 s on 4 vCPUs (AMD EPYC).", "VASP, AM05 relaxation (14 atoms, 16 k-points, 3 steps): 71 s on 16 vCPUs (AMD EPYC).", "VASP, AM05 single point with band energies (14 atoms, 3×3×3 k-mesh, bands at 22 k-points): 84 s on 16 vCPUs (AMD EPYC).", "Together these used 66 vCPU-minutes."]}}